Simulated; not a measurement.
{"formula": "Na(H3PO4)(H2PO4)", "space_group": "P2_1/c", "property": "surface energy and band edges", "of": {"face": "(1 0 -2)", "termination": "H, with H at 0.34 Å and O at 0.44 Å beneath it as cut"}, "method": {"name": "r²SCAN on a slab, with HSE06 for the band edges that are marked so", "program": "dft", "known_error": "In our tests on ten faces, ionisation energies were on average 0.4 eV off in HSE06 and 0.8 in r²SCAN, and up to 1.1 and 1.7 too low (MgO), and seven faces' affinities 0.3 and 0.4 eV off on average, and up to 0.9 and 1.2; the surface energy is untested."}, "notes": ["The band edges are the crystal's own, and leave out the face's states in the gap.", "The slab is bare and stoichiometric. A learned potential (PET-OMat) chose its cut and starting positions, from which r²SCAN relaxed it, with its middle held. A reconstruction may have been missed.", "The remaining notes are on the crystal's structure and ground state.", "The gap in r²SCAN is typically 20 to 30% too narrow, by our tests."], "caution": "Some of these results are doubtful; see the notes after them.", "structure": {"cell": {"a": 8.479, "b": 7.79, "c": 10.399, "beta": 90.66}, "sites": [["Na", "4e", 0.2209, 0.0878, 0.1635], ["H", "4e", 0.0411, 0.598, 0.8998], ["H", "4e", 0.1697, 0.7073, 0.1904], ["H", "4e", 0.1915, 0.0377, 0.8595], ["H", "4e", 0.4366, 0.1546, 0.5206], ["H", "4e", 0.4745, 0.6683, 0.6655], ["P", "4e", 0.0392, 0.2413, 0.43], ["P", "4e", 0.4143, 0.5068, 0.1921], ["O", "4e", 0.0034, 0.2138, 0.5758], ["O", "4e", 0.106, 0.0859, 0.3658], ["O", "4e", 0.1136, 0.696, 0.6422], ["O", "4e", 0.1505, 0.1014, 0.9403], ["O", "4e", 0.259, 0.5561, 0.2533], ["O", "4e", 0.3842, 0.1576, 0.6074], ["O", "4e", 0.463, 0.547, 0.7008], ["O", "4e", 0.4864, 0.65, 0.1145]], "relaxed_in": "r²SCAN", "starting_structure": "a measured one, of the deuterated compound, from the Crystallography Open Database", "slab": {"atoms": 320, "thickness_A": 22.3, "surface_cell": {"a": 7.79, "b": 19.79, "gamma": 90.0}}}, "values": {"surface_energy_J_per_m2": 0.23, "ionisation_energy_eV": 8.24, "electron_affinity_eV": 1.83, "ionisation_energy_hse06_eV": 9.1, "electron_affinity_hse06_eV": 1.53, "gap_at_face_eV": 6.1, "filled_surface_states_above_valence_top_eV": 0.31, "tensile_surface_stress_averaged_over_directions_N_per_m": 0.3, "outer_atoms_move_out_from_slab_middle_A": {"H": -0.63}}, "ground_state": {"method": "r²SCAN", "program": "dft", "energy_above_hull_meV_per_atom": 0, "magnetic_order": "none"}, "notes_on_the_results": {"notes": ["Relaxing forms new H–O bonds of 1.00 Å in place of severed ones.", "It moves H atoms by up to 1.3 Å, so the values are of a face that has rearranged, and may no longer end as it was cut.", "The gap is wider than any in our tests, so the band edges may be off by more than in those.", "The cut breaks 2.6 Na–O (2.33 Å) bonds per nm², besides 2.6 H–O (1.45 Å) contacts and 2.6 H···O (1.56 Å) hydrogen bonds, for the two new faces together."]}, "run_times": {"this_property": ["The learned potential PET-OMat, first guess at the structure, which DFT may not use (64 atoms): 15 s on 4 vCPUs (Intel Xeon).", "The learned potential PET-OMat, screening and relaxations of candidate slabs, 4 runs: from 8.6 min (at most 128 atoms, 1 face) to 29 min (at most 200 atoms, 6 faces) on 16 vCPUs (AMD EPYC), summing to 77 min.", "r²SCAN relaxation in a fixed cell, 6 runs (cell with vacuum): from 41 s (64 atoms, 6 k-points, 10 steps) to 2.8 min (192 atoms, 6 k-points, 9 steps) on 16 vCPUs, summing to 9.1 min.", "r²SCAN single point, 13 runs: from 8 s (64 atoms, 18 k-points) to 2.4 min (192 atoms, 6 k-points, cell with vacuum) on 16 vCPUs, summing to 10 min.", "r²SCAN single point with band energies, 4 runs: from 7 s (64 atoms, 12 k-points, bands at 1 k-point) to 5.0 min (320 atoms, 6 k-points, bands at 10 k-points, cell with vacuum) on 16 vCPUs, summing to 7.6 min.", "r²SCAN single point with band energies (64 atoms, 8 k-points, bands at 1 k-point): 37 s on 4 vCPUs (Intel Xeon).", "HSE06 single point, 4 runs: from 20 s (64 atoms, 8 k-points) to 2.9 min (192 atoms, 2 k-points, cell with vacuum) on 16 vCPUs, summing to 6.0 min.", "Together these used 29 vCPU-hours.", "These runs were for 3 cuts of its faces together."]}}